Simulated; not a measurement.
{"formula": "La3Mg2Pd3", "space_group": "P6_3/mcm", "property": "orbital make-up of the electronic states", "method": {"name": "r²SCAN, with Löwdin's projections of the states", "program": "our DFT code", "known_error": "In our tests on 61 crystals, our DFT code and VASP agreed within 0.05 eV on a centre and 1 point on a share nine times in ten, but another choice of orbitals often changes a share by 10 to 60% of itself, and typically moves a centre by 0.1 eV, or by 0.3 for an early metal's d and 0.7 for a metal's p."}, "notes": ["Our DFT code projects the states on free atoms' orbitals, made orthogonal by Löwdin's method, and our own script averages over energy, so counts and shares are approximate.", "A shell's centre is the mean energy of the middle 80% of its filled states, over all its element's atoms, and its marks are the means around their 10% and 90% points. Its count includes its share of the bonds, so a formally empty shell has one too.", "Energies are from the Fermi level, and states are counted down to −12 eV, or −17 for La 5d. A shell may have gaps between its marks, so its centre is a mean and needn't be a level. Weight in a distant band can pull a mark far out, and the centre too.", "Densities of states are of both spins, and are converged to about 5%, except beside narrow peaks and in dips. Those at the Fermi level are averaged over about 0.1 eV, so beside a steep edge they take in its tail.", "The rest of the states lies in shells that aren't named, such as most elements' outer s, or in no orbital, as between the atoms. Most metals' empty p shells aren't projected on, so their neighbours' counts and shares take in part of that weight.", "The d shell of La is wide enough to take in part of the neighbours' states, so its weight in the filled states and at the Fermi level can be too high.", "The f shell of La is empty in the free atom, so its count is mixed in from other states, and its weight in the filled states and at the Fermi level depends much on the projection."], "values": {"filled_shells": {"La 5d": {"electrons_per_atom": 2.3, "centre_eV": -1.9, "lower_mark_eV": -4.0, "upper_mark_eV": -0.2}, "La 4f": {"electrons_per_atom": 0.2, "centre_eV": -1.96, "lower_mark_eV": -3.7, "upper_mark_eV": -0.2}, "Pd 4d": {"electrons_per_atom": 9.3, "centre_eV": -3.33, "lower_mark_eV": -3.9, "upper_mark_eV": -2.7}}, "states_at_the_fermi_level_per_eV_per_atom": 0.76, "mean_states_per_eV_per_atom_in_ranges_from_the_fermi_level": {"−1.5 to 0 eV": 0.53, "−0.3 to 0 eV": 0.67, "0 to 0.3 eV": 0.73, "0 to 1.5 eV": 0.83}, "shares_at_the_fermi_level_percent": {"La 5d": 58, "Pd 4d": 6, "La 4f": 5, "the rest": 30}, "states_at_the_fermi_level_per_eV_per_atom_of_its_element": {"La 5d": 1.19, "La 4f": 0.11, "Pd 4d": 0.13}}, "structure": {"cell": {"a": 8.653, "c": 6.008}, "sites": [["La", "6g", 0.2713, 0, 0.25], ["Mg", "4d", "1/3", "2/3", 0], ["Pd", "6g", 0.601, 0, 0.25]], "relaxed_in": "r²SCAN", "starting_structure": "a calculated one from the Alexandria database"}, "ground_state": {"method": "r²SCAN", "program": "our DFT code", "energy_above_hull_meV_per_atom": 48, "magnetic_order": "none"}, "notes_on_the_results": {"notes": ["Within 1.5 eV of the Fermi level the density of states, per eV and atom and averaged over about 0.1 eV, is highest (1.33) at the upper end of that range. Within 1.5 eV of the Fermi level it is lowest (0.22) at −1.40 eV."]}, "run_times": {"this_property": ["Our DFT code, r²SCAN single point with density of states (16 atoms, 150 k-points, 891-point k-mesh for the density of states): 23 s on 16 vCPUs (AMD EPYC)."]}}